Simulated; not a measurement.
{"formula": "Ta3Ag", "space_group": "Cmmm", "property": "plasma frequency and Fermi velocity", "method": {"name": "r²SCAN", "program": "The DFT code and BoltzTraP2 26.3.1", "known_error": "In our tests on 28 metals, its plasma frequencies missed the measured ones by 13% in the median and were mostly too high, most of all in the magnets Fe and FeSn, at 1.7 and 2.6 times the measured."}, "notes": ["BoltzTraP2 interpolated the bands from 1263 irreducible k-points. The sums over the Fermi surface are at 300 K, without spin–orbit coupling. The plasma frequency is Drude's, unscreened. All electrons are taken to have one mean free path λ, which isn't calculated. Correlations that make electrons heavier are left out."], "structure": {"cell": {"a": 3.395, "b": 4.46, "c": 9.379}, "sites": [["Ta", "2a", 0, 0, 0], ["Ta", "4l", 0, 0.5, 0.2467], ["Ag", "2d", 0, 0, 0.5]], "relaxed_in": "r²SCAN", "starting_structure": "a calculated one from the Alexandria database"}, "values": {"plasma_frequency_eV": 5.28, "rms_fermi_velocity_1e5_m_per_s": 5.06, "resistivity_times_mean_free_path_1e-16_ohm_m2": 9.81, "lowest_plasma_frequency_eV": 4.1, "highest_plasma_frequency_eV": 5.94, "resistivity_times_mean_free_path_along_best_axis_1e-16_ohm_m2": 7.37, "resistivity_times_mean_free_path_along_worst_axis_1e-16_ohm_m2": 17.6}, "ground_state": {"method": "r²SCAN", "program": "dft", "energy_above_hull_meV_per_atom": 125, "magnetic_order": "none"}, "notes_on_the_results": {"notes": ["The plasma frequency is 5.94 eV along a, 5.62 along b and 4.10 along c, with a root mean square of 5.28. On their own k-mesh, these sums have 0.74 states per eV and atom at the Fermi level.", "The resistivity times λ is 7.37 × 10⁻¹⁶ Ω m² along a, 8.83 along b and 17.6 along c, with a harmonic mean of 9.81."]}, "run_times": {"this_property": ["r²SCAN single point with band energies, 4 runs (4 atoms, 576 k-points): from 10 s (bands at 210 k-points) to 15 s (bands at 320 k-points) on 4 vCPUs (Intel Xeon), summing to 51 s.", "r²SCAN single point with band energies (4 atoms, 576 k-points, bands at 1,263 k-points): 12 s on 16 vCPUs (AMD EPYC).", "BoltzTraP2, band interpolation and Boltzmann transport, 3 runs (4 atoms, 5 bands): from 14 s (210 irreducible k-points) to 22 s (1,263 irreducible k-points) on 4 vCPUs (AMD EPYC), summing to 51 s.", "Together these used 10 vCPU-minutes."]}}